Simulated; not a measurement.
{"formula": "Ba2ZnRhO6", "space_group": "Fm-3m", "property": "lattice thermal conductivity", "of": {"temperature_K": 300}, "method": {"name": "the phonons' Boltzmann equation with three-phonon, four-phonon and isotope scattering but none by spins, and wave-like tunnelling between branches, on forces from r²SCAN", "program": "The DFT code, phono3py 4.13 and FourPhonon 1.3, with our own scripts for the force constants", "known_error": "In our test of r²SCAN near 300 K on 44 crystals that are bonded in three dimensions, it lay typically 13% above single crystals' measured values and 50% above polycrystals', and one in ten was off by a factor of 2. None of those was a metal or a magnet, or held hydrogen."}, "notes": ["The crystal is taken as perfectly ordered, and any mixing of its elements on one kind of site, as in a solid solution, would usually lower the conductivity, and greatly if their masses differ widely.", "The conductivity is a mean over directions, for the perfect lattice as it is at 0 K, whether or not that survives to this temperature.", "The strongest bonds set the cubic forces' share, which says little of a loosely held atom.", "The carriers' medians are weighted by the heat that each mode carries, and that of the free path needn't be the product of the other two. These medians follow whichever modes still carry the heat, so more scattering can raise them.", "Branches are counted from the lowest at each wavevector.", "The phonons' mesh has 729 wavevectors, and a listed mode's share of the heat is that of all its equivalent wavevectors together. The modes nearest Γ also stand for the longer waves that the mesh misses, so their shares, and those of the lowest frequencies, depend on the mesh.", "Tunnelling between branches is in the conductivity, and is left out of the shares of the heat and of the medians.", "The heat capacity and the diffusivity too are the vibrations' alone.", "Wavevectors q are in the reciprocal axes of the conventional cell.", "The remaining notes are on the crystal's structure and ground state.", "r²SCAN can choose the wrong magnetic order, or give one to a crystal that really has none."], "caution": "Some of these results are doubtful; see the notes after them.", "structure": {"cell": {"a": 8.07}, "sites": [["Ba", "8c", 0.25, 0.25, 0.25], ["Zn", "4a", 0, 0, 0], ["Rh", "4b", 0.5, 0.5, 0.5], ["O", "24e", 0.2595, 0, 0]], "relaxed_in": "r²SCAN", "starting_structure": "a calculated one from the Alexandria database"}, "values": {"conductivity_W_per_m_K": 4.0, "isotopically_pure_conductivity_W_per_m_K": 4.1, "conductivity_in_100_nm_grains_W_per_m_K": 3.2, "frequency_below_which_heat_is_carried_in_100_nm_grains_cm-1": {"50%": 88, "90%": 385}, "percent_of_heat_by_the_lowest_three_branches_in_100_nm_grains": 57, "lattice_thermal_diffusivity_mm2_per_s": 1.5, "isochoric_heat_capacity_MJ_per_m3_K": 2.65, "heat_carriers": {"median_free_path_nm": 12, "median_speed_km_per_s": 2.8, "median_lifetime_ps": 4.7, "percent_of_heat_capacity_that_carries_half_the_heat": 1.5}, "frequency_below_which_heat_is_carried_cm-1": {"50%": 79, "90%": 274}, "percent_of_heat_by_frequency_cm-1": {"0 to 50": 33, "50 to 100": 30, "100 to 150": 13, "150 to 200": 10, "200 to 250": 3, "250 to 300": 1, "300 to 350": 0, "350 to 400": 2, "400 to 450": 1, "450 to 500": 2, "over 500": 4}, "percent_of_heat_by_branch": {"1": 16, "2": 21, "3": 28, "4": 2, "5": 1, "6": 1, "7 to 30": 30}, "modes_that_carry_the_most_heat": [{"branch": 3, "at": "q = (1/9, 1/9, 1/9)", "equivalent_wavevectors": 8, "frequency_cm-1": 47, "speed_km_per_s": 5.7, "lifetime_ps": 23, "percent_of_heat": 12.7}, {"branch": 3, "at": "q = (1/3, 1/9, 1/9)", "equivalent_wavevectors": 24, "frequency_cm-1": 81, "speed_km_per_s": 4.6, "lifetime_ps": 5.9, "percent_of_heat": 4.4}, {"branch": 3, "at": "q = (2/9, 2/9, 0)", "equivalent_wavevectors": 12, "frequency_cm-1": 72, "speed_km_per_s": 4.9, "lifetime_ps": 8.0, "percent_of_heat": 3.8}, {"branch": 2, "at": "q = (2/9, 0, 0)", "equivalent_wavevectors": 6, "frequency_cm-1": 31, "speed_km_per_s": 3.2, "lifetime_ps": 29, "percent_of_heat": 3.6}, {"branch": 1, "at": "q = (2/9, 0, 0)", "equivalent_wavevectors": 6, "frequency_cm-1": 31, "speed_km_per_s": 3.2, "lifetime_ps": 29, "percent_of_heat": 3.6}, {"branch": 2, "at": "q = (2/9, 2/9, 0)", "equivalent_wavevectors": 12, "frequency_cm-1": 43, "speed_km_per_s": 3.1, "lifetime_ps": 18, "percent_of_heat": 3.4}, {"branch": 2, "at": "q = (1/3, 1/9, 1/9)", "equivalent_wavevectors": 24, "frequency_cm-1": 48, "speed_km_per_s": 2.9, "lifetime_ps": 8.2, "percent_of_heat": 2.4}, {"branch": 1, "at": "q = (1/3, 1/9, 1/9)", "equivalent_wavevectors": 24, "frequency_cm-1": 45, "speed_km_per_s": 3.0, "lifetime_ps": 5.7, "percent_of_heat": 1.8}], "heat_capacity_weighted_anharmonic_linewidth_percent_of_frequency": 2.8, "cubic_forces_at_classical_thermal_displacements_percent_of_harmonic": 20, "four_phonon_percent_of_heat_carrying_phonons_scattering": 14, "tunnelling_percent_of_conductivity": 9}, "ground_state": {"method": "r²SCAN", "program": "dft", "energy_above_hull_meV_per_atom": 0, "magnetic_order": "antiferromagnetic"}, "notes_on_the_results": {"notes": ["The force constants were fitted to the forces in 26 randomly displaced supercells, without the long-range forces of Born charges, which couldn't be calculated.", "The forces are those of the antiferromagnetic state that was calculated, at 0 K. Its spins then have less symmetry than the crystal, so the fit averages the force constants over their domains, and misses the harmonic forces by 2.2%. Heat that the spins carry is left out, and so is their scattering of phonons. That scattering would lower the lattice's part, above all where the spins are disordered. In our test at 300 K, MnF₂, MnO and MnTe, and NiO and Fe₂O₃ with a U, came out at 0.7 to 1.4 times their measured conductivities, but Cr₂O₃ at 3.4 times.", "The conductivity would be 17% higher without four-phonon scattering, and 1% higher in the relaxation-time approximation.", "Our own correction for the longest sound waves, which phono3py's mesh samples poorly, gives 11% of the conductivity.", "The grains' walls are taken to scatter every phonon. The conductivity in grains includes 0.36 W/(m K) of tunnelling, which was calculated again with the walls' scattering added to the modes' widths.", "Tunnelling isn't calculated again for the mean values without four-phonon scattering and with one isotope of each element, but is held at 0.36 W/(m K).", "By the fitted force constants, the lowest optical mode at Γ is 121 cm⁻¹, with 100% of its kinetic energy on Ba; and the lowest mode of the waves that double the cell, at L, is 83 cm⁻¹, moving the atoms mostly across the wavevector, with 66% of its kinetic energy on Ba, 19% on Rh and 15% on O. A mode can be low because its atoms are heavy, so these shares needn't show which atom is held most loosely.", "A separate calculation of its harmonic spectrum, by frozen waves, found no imaginary mode at its own wavevectors.", "The remaining notes are on the crystal's structure and ground state.", "Without a U, the gap in r²SCAN of a compound with moments on an open d shell can be several times too narrow.", "The ground state leaves out spin–orbit coupling, which is strong on Rh, and can change or remove the moments, and with them the order and any gap."]}, "run_times": {"this_property": ["Drawing of randomly displaced supercells: 2 s on 4 vCPUs (Intel Xeon).", "r²SCAN single point, 30 runs (spin-polarised): from 19 s (60 atoms, 2×2×2 k-mesh) to 63 s (100 atoms, 12 k-points) on 16 vCPUs (AMD EPYC), summing to 19 min.", "PBEsol+U single point, 14 runs (20 atoms, spin-polarised): from 9 s (36 k-points, light settings) to 48 s (256 k-points) on 4 vCPUs (AMD EPYC), summing to 3.8 min.", "PBEsol+U search for the lowest filling of the orbitals, 2 runs (20 atoms, 18 k-points, spin-polarised, light settings): 7 to 9 s each on 4 vCPUs (AMD EPYC).", "PBEsol+U relaxation (20 atoms, 72 k-points, spin-polarised, 4 steps): 10 s on 16 vCPUs (AMD EPYC).", "PBEsol+U single point with band energies (20 atoms, 150 k-points, bands at 79 k-points, spin-polarised): 19 s on 16 vCPUs (AMD EPYC).", "PBEsol+U single point with band energies, 2 runs (20 atoms, 150 k-points, spin-polarised): 22 s (bands at 11 k-points) and 25 s (bands at 14 k-points) on 4 vCPUs (AMD EPYC).", "phono3py and FourPhonon, phonon Boltzmann transport with three-phonon scattering and randomly sampled four-phonon processes, after a fit of force constants to given forces (10 atoms, 729 three-phonon q-points): 82 s on 16 vCPUs (AMD EPYC).", "Together these used 5.8 vCPU-hours."]}}